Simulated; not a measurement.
{"formula": "Ag6Zn3Al2", "space_group": "R-3m", "property": "electric field gradients and quadrupole couplings", "method": {"name": "r²SCAN", "program": "dft", "known_error": "In our tests on 74 crystals, 83 quadrupole couplings of various elements lay typically 10% from the measured ones, and within 25% four times in five, though small ones can be far off."}, "notes": ["The gradients are for atoms at rest. Vzz is the tensor's principal value of largest size. A coupling is the size of eQVzz/h, for the isotope's tabulated quadrupole moment Q (Stone, IAEA, INDC(NDS)-0833, 2021). A site's number counts its element's sites in the structure's order."], "caution": "Some of these results are doubtful; see the notes after them.", "structure": {"cell": {"a": 2.88, "c": 73.993}, "sites": [["Ag", "6c", 0, 0, 0.09], ["Ag", "6c", 0, 0, 0.183], ["Ag", "6c", 0, 0, 0.3633], ["Zn", "3a", 0, 0, 0], ["Zn", "6c", 0, 0, 0.2735], ["Al", "6c", 0, 0, 0.4537]], "relaxed_in": "r²SCAN", "starting_structure": "a calculated one from the Alexandria database"}, "values": {"sites": {"Ag1": {"Vzz_1e21_V_per_m2": 0.51, "asymmetry": 0.0}, "Ag2": {"Vzz_1e21_V_per_m2": null}, "Ag3": {"Vzz_1e21_V_per_m2": 1.7, "asymmetry": 0.0}, "Zn1": {"Vzz_1e21_V_per_m2": -2.58, "asymmetry": 0.0, "isotope": "67Zn", "quadrupole_coupling_size_MHz": 7.61, "highest_NQR_line_MHz": 2.28}, "Zn2": {"Vzz_1e21_V_per_m2": -2.49, "asymmetry": 0.0, "isotope": "67Zn", "quadrupole_coupling_size_MHz": 7.35, "highest_NQR_line_MHz": 2.21}, "Al": {"Vzz_1e21_V_per_m2": -0.56, "asymmetry": 0.0, "Vzz_axis": "along c", "isotope": "27Al", "quadrupole_coupling_size_MHz": 1.99, "highest_NQR_line_MHz": 0.597}}}, "ground_state": {"method": "r²SCAN", "program": "dft", "energy_above_hull_meV_per_atom": 39, "magnetic_order": "none"}, "notes_on_the_results": {"notes": ["In 10²¹ V/m², Vzz comes out as +0.4 (asymmetry 0.00) at Ag2. That isn't given as a value, since it changes much with the k-points.", "By Löwdin's projections, Al's p orbital along the axis of Vzz holds 0.99 electrons, and the two across it 0.74 each on average. These counts move charge from anions to cations, so they compare only between sites with like neighbours, and to about 0.03 electron. In our tests such counts followed large changes of a gradient, but not always those of about 10%.", "At Ag1, Ag3, Zn1 and Zn2, a coarser mesh of k-points may change the gradient by up to a quarter, or by 0.04 × 10²¹ V/m² where it is small."]}, "run_times": {"this_property": ["r²SCAN single point with electric field gradients (11 atoms, 1,058 k-points): 16 s on 16 vCPUs (AMD EPYC).", "r²SCAN single point with electric field gradients (11 atoms, 625 k-points): 27 s on 4 vCPUs (AMD EPYC).", "r²SCAN single point (11 atoms, 625 k-points): 27 s on 4 vCPUs (AMD EPYC).", "Together these used 7.9 vCPU-minutes."]}}